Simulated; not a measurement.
{"formula": "Ac2NpPuN6", "space_group": "P2_1/c", "property": "Mössbauer parameters", "of": {"nucleus": "237Np"}, "method": {"name": "r²SCAN", "program": "dft", "known_error": "In our tests its isomer shifts missed 6 measured ones by 6 mm/s on average, of a range of 92."}, "notes": ["The parameters are for atoms at rest. They are calculated with harder PAW data than usual. Velocities are for the γ ray of 59.54 keV. The coupling is eQVzz, for the ground level's tabulated quadrupole moment Q of +3886 mb (Stone, IAEA, INDC(NDS)-0833, 2021).", "The isomer shift is against NpAl₂, from the density at the nucleus by a straight line that is fitted to the measured shifts of 6 sites. So few sites, of which only one is in a metal, make the known error itself unsure. The one of Np(VI) was missed by 16 mm/s when it was left out of the fit. We haven't compared this nucleus's calculated couplings with measured ones.", "Spin–orbit coupling is left out, which can move the gradients at and beside Np and Pu. In our tests it moved some heavy elements' by next to nothing, and Bi's in Bi₂Se₃ by over half.", "The gradients are those of the magnetic state, whose order, uneven filling of the orbitals or slight distortion can give a site a gradient or an asymmetry that the structure's symmetry forbids.", "The remaining notes are on the crystal's structure and ground state.", "A partly filled 5f shell has several states in r²SCAN, and a calculation can end in one that is up to 0.1 eV per atom above the lowest, with another gap and another ranking of the magnetic orders.", "The ground state's moments on neptunium and plutonium are the spins alone, without the orbital moments that spin–orbit coupling brings. The real moments on neptunium and plutonium, and their order, may be quite different, or they may vanish.", "r²SCAN puts the filled 5f levels of neptunium and plutonium too high and the empty ones too low, so the real gap may be much wider than r²SCAN's.", "The ground state's two gaps alone don't show whether spin–orbit coupling has inverted the bands.", "With spin–orbit coupling a gap in r²SCAN is usually too narrow, unless the bands are inverted, so it needn't be nearer the real one than the gap without.", "r²SCAN can choose the wrong magnetic order, or give one to a crystal that really has none."], "values": {"sites": {"Np": {"isomer_shift_mm_per_s": -51, "quadrupole_coupling_mm_per_s": null}}}, "structure": {"cell": {"a": 6.015, "b": 6.069, "c": 10.376, "beta": 124.33}, "sites": [["Ac", "4e", 0.2584, 0.0275, 0.7539], ["Np", "2a", 0, 0, 0], ["Pu", "2d", 0.5, 0, 0.5], ["N", "4e", 0.1615, 0.0125, 0.2304], ["N", "4e", 0.2873, 0.7002, 0.0369], ["N", "4e", 0.3082, 0.2141, 0.0342]], "relaxed_in": "r²SCAN", "starting_structure": "a calculated one from the Alexandria database"}, "ground_state": {"method": "r²SCAN", "program": "dft", "energy_above_hull_meV_per_atom": 2, "magnetic_order": "ferrimagnetic"}, "notes_on_the_results": {"notes": ["At Np the calculation gives a quadrupole coupling eQVzz of +54.10 mm/s, from Vzz = +27.6 towards a neighbouring N and η = 0.80, with Vzz in 10²¹ V/m².", "No quadrupole coupling is given as a value, since the f shell may be partly filled, and this calculation can't be relied on for which of its orbitals are filled.", "No hyperfine field is given, since at Np it usually comes mostly from the 5f electrons' orbital moment, which needs spin–orbit coupling."]}, "run_times": {"this_property": ["r²SCAN single point with electric field gradients (20 atoms, 120 k-points, spin-polarised, 800 eV cutoff): 2.2 min on 16 vCPUs (AMD EPYC)."]}}